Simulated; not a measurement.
{"formula": "LaMgZnGe2", "space_group": "I-4m2", "property": "Bader charges", "method": {"name": "r²SCAN, with Bader's analysis of the density", "program": "our DFT code", "known_error": "In our tests on over 100 crystals, our DFT code's and VASP's mean charges of an element differed by 0.01 e in the median, and by about 0.3 e at most, in perchlorates, where our DFT code's match a calculation with all the electrons."}, "notes": ["A Bader charge is not an oxidation state: in a salt it's usually smaller, and in an alloy it also counts how the atoms share the space.", "Our own script averages the atoms' charges, and gives any maximum of the density on a bond between two like atoms of a non-metal or metalloid to those atoms.", "Electrons between the atoms, as in an electride, count as an atom's unless the density has a maximum there."], "values": {"mean_charges_e": {"La": 1.46, "Mg": 1.55, "Zn": -0.16, "Ge": -1.43}, "mean_basin_volumes_Å3": {"La": 23.7, "Mg": 6.3, "Zn": 18.9, "Ge": 28.1}}, "structure": {"cell": {"a": 4.266, "c": 11.551}, "sites": [["La", "2a", 0, 0, 0], ["Mg", "2c", 0, 0.5, 0.25], ["Zn", "2d", 0, 0.5, 0.75], ["Ge", "4e", 0, 0, 0.3875]], "relaxed_in": "r²SCAN", "starting_structure": "a calculated one from the Alexandria database"}, "ground_state": {"method": "r²SCAN", "program": "our DFT code", "energy_above_hull_meV_per_atom": 26, "magnetic_order": "none"}, "run_times": {"this_property": ["Our DFT code, r²SCAN single point with Bader charges (5 atoms, 864 k-points): 22 s on 4 vCPUs (AMD EPYC)."]}}